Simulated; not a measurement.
{"formula": "CuNi2TeO6", "space_group": "P1", "property": "magnetic ground state among collinear orders", "method": {"name": "r²SCAN+U (U = 2.4 eV on Ni)", "program": "dft", "known_error": "On oxides and halides with a U in our tests, it told rightly whether a magnet has a net moment or is an antiferromagnet in 158 of 184, missed measured ordered moments by 0.3 μB on average, and gave an order to 10 of 11 that really have none. Its competing phases and elements may have used one too. Put on one zero, their energies agreed within 0.13 meV per atom in nine of ten, but about one magnetic run in fifty ended in another state."}, "notes": ["The moments are spins alone, and a site's is that within a sphere whose radius is about 0.4 of its atom's shortest bond.", "A label such as Ni1 counts that element's sites, in the structure's order.", "The values with spin–orbit coupling rest on a further run, with no atom moved and the spins started along c. All the others leave it out.", "r²SCAN binds monovalent Cu in oxides too weakly against divalent Cu and the metal, by about 0.1 eV for each Cu atom in our test against measurement. So it makes Cu₂O unstable against CuO and Cu, though the real one is stable."], "caution": "Some of these results are doubtful; see the notes after them.", "structure": {"cell": {"a": 5.018, "b": 5.156, "c": 5.375, "alpha": 63.18, "beta": 89.52, "gamma": 61.64}, "sites": [["Cu", "1a", 0, 0, 0], ["Ni", "1a", 0.2069, 0.5831, 0.6081], ["Ni", "1a", 0.7246, 0.5607, 0.1343], ["Te", "1a", 0.5148, 0.9733, 0.5324], ["O", "1a", 0.1352, 0.08, 0.3154], ["O", "1a", 0.3012, 0.0914, 0.8074], ["O", "1a", 0.4399, 0.4219, 0.3402], ["O", "1a", 0.5932, 0.5196, 0.794], ["O", "1a", 0.7918, 0.803, 0.3159], ["O", "1a", 0.9039, 0.7929, 0.811]], "relaxed_in": "r²SCAN+U (U = 2.4 eV on Ni)", "starting_structure": "a calculated one from the Alexandria database"}, "values": {"magnetic_order": "ferrimagnetic", "kind_of_order_is_decided_in_this_method": false, "net_moment_μB_per_formula_unit": 1.0, "magnetisation_T": 0.11, "site_moments_μB": {"Cu": 0.68, "Ni1": -1.66, "Ni2": 1.68, "O1": 0.04, "O2": 0.09, "O5": 0.04, "O6": 0.08}, "with_spin_orbit": {"sizes_of_spin_moments_μB": {"Cu": 0.68, "Ni": 1.67}, "net_spin_moment_μB_per_formula_unit": 1.0}, "without_it_on_the_same_k_points": {"sizes_of_spin_moments_μB": {"Cu": 0.68, "Ni": 1.67}, "net_spin_moment_μB_per_formula_unit": 1.0}, "list_of_orders": [{"order": "spins opposed in none of the Cu–Ni1 pairs at 2.83 Å, none of the Cu–Ni2 pairs at 2.98 Å, none at 3.02 Å, none at 3.10 Å, all of the Cu–Ni1 pairs at 3.42 Å, all of the Ni1–Ni2 pairs at 3.78 Å and all at 4.03 Å", "energy_meV_per_magnetic_atom": -14.2}, {"order": "the ground state's order (spins opposed in all of the Cu–Ni1 pairs at 2.83 Å, none of the Cu–Ni2 pairs at 2.98 Å, none at 3.02 Å, none at 3.10 Å, all of the Cu–Ni1 pairs at 3.42 Å, all of the Ni1–Ni2 pairs at 3.78 Å and all at 4.03 Å)", "energy_meV_per_magnetic_atom": -14.0}, {"order": "spins opposed in none of the Cu–Ni1 pairs at 2.83 Å, all of the Cu–Ni2 pairs at 2.98 Å, none at 3.02 Å, none at 3.10 Å, none of the Cu–Ni1 pairs at 3.42 Å, all of the Ni1–Ni2 pairs at 3.78 Å and none at 4.03 Å", "energy_meV_per_magnetic_atom": -11.2}, {"order": "Cu opposed to Ni (spins opposed in all of the Cu–Ni1 pairs at 2.83 Å, all of the Cu–Ni2 pairs at 2.98 Å, all at 3.02 Å, all at 3.10 Å, all of the Cu–Ni1 pairs at 3.42 Å, none of the Ni1–Ni2 pairs at 3.78 Å and none at 4.03 Å)", "energy_meV_per_magnetic_atom": -3.2}, {"order": "parallel spins", "energy_meV_per_magnetic_atom": 0}]}, "ground_state": {"method": "r²SCAN+U", "program": "dft", "energy_above_hull_meV_per_atom": 31}, "notes_on_the_results": {"notes": ["By their coarse meshes of k-points, the list's energies can be several meV off.", "The magnetic order is undecided, since the lowest states are too close to rank with confidence. One of them has opposed spins and no net moment, and the values are for another. Spins are opposed in all of the Cu–Ni1 pairs at 2.82 Å and in none of the Cu–Ni2 pairs at 2.98 Å.", "This is the lowest state found from 33 collinear starts. The list's distances and energies, per Cu or Ni atom, are from rougher runs with fewer k-points, on the structure relaxed from parallel spins. With the two compared states relaxed and with the full k-points, this state lies 15.1 meV per Cu or Ni atom below parallel spins. The order that is lowest in the list ends 0.1 meV per Cu or Ni atom above this one. The gap depends on the order: in r²SCAN+U and on the same k-points, another state, with opposed spins and no net moment, has a gap that is 0.12 eV wider. The list leaves out further states, from −10.5 up.", "The crystal has moments on Cu, which has no U, and in our tests on such compounds the gap in r²SCAN+U was typically a third of HSE06's."]}}